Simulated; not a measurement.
{"formula": "CaMnF4", "space_group": "I4/mcm", "property": "band gap and magnetic moments under pressure", "method": {"name": "r²SCAN+U (U = 1.7 eV on Mn), from cells of slightly less and more volume with the shape and atoms relaxed, at 0 K", "program": "dft", "known_error": "In our tests of r²SCAN on nine mostly stiff crystals without moments, the gap's dE/d ln V was on average 1.0 eV from the measured one and its dE/dP 7 meV per GPa, though a soft crystal's error per GPa can be many times that, and those tests say nothing of a magnet's slopes."}, "notes": ["The remaining notes are on the crystal's structure and ground state.", "In our tests on five chlorides and bromides, the gap in r²SCAN with a U was up to 1.5 eV too narrow. We have tested no fluoride, whose gap may be several eV too narrow.", "r²SCAN+U can choose the wrong magnetic order, or give one to a crystal that really has none."], "caution": "The crystal's structure or ground state is in some doubt; see the notes after the results.", "values": {"gap_slope_with_pressure_meV_per_GPa": 98.8, "gap_slope_with_log_volume_eV": -6.89, "least_direct_gap_slope_with_log_volume_eV": -6.13, "log_moment_slope_with_log_volume": 0.07, "hydrostatic_bulk_modulus_GPa": 69.7}, "structure": {"cell": {"a": 5.343, "c": 10.664}, "sites": [["Ca", "4a", 0, 0, 0.25], ["Mn", "4d", 0, 0.5, 0], ["F", "16l", 0.2206, 0.7206, 0.1231]], "relaxed_in": "r²SCAN+U (U = 1.7 eV on Mn)", "starting_structure": "a calculated one from the Materials Project"}, "ground_state": {"method": "r²SCAN+U", "program": "dft", "energy_above_hull_meV_per_atom": 24, "band_gap_eV": 4.5, "magnetic_order": "antiferromagnetic"}, "notes_on_the_results": {"notes": ["With 2% less and more volume (steps of 0.02 in ln V), and the shape and atoms relaxed, in the same magnetic order, the pressure changes by +1.46 and −1.33 GPa, which is a bulk modulus of 69.7 GPa. Each 1% of volume changes a by 0.36% and c by 0.27%.", "The r²SCAN+U gap changes by +144 meV when squeezed and by −132 meV when stretched, so dE/d ln V is −6.89 eV and dE/dP is 98.8 meV per GPa.", "The least direct gap changes by +129 meV when squeezed and by −116 meV when stretched, so its dE/d ln V is −6.13 eV and its dE/dP is 87.9 meV per GPa.", "The integral of the spin density's size, which is 0.82 μB per atom, changes by −0.14% when squeezed and by +0.13% when stretched, so d ln m/d ln V is 0.07.", "The remaining notes are on the crystal's structure and ground state.", "Another structure of this formula, one from Alexandria in space group C2/c, lies 12 meV per atom below the crystal."]}, "run_times": {"this_property": ["r²SCAN+U relaxation in a fixed cell, 5 runs (12 atoms, 245 k-points, spin-polarised): from 6 s (1 step) to 20 s (4 steps) on 16 vCPUs (AMD EPYC), summing to 73 s.", "r²SCAN+U single point with band energies, 3 runs (12 atoms, 245 k-points, bands at 58 k-points, spin-polarised): 9 to 10 s each on 16 vCPUs (AMD EPYC), summing to 29 s.", "Together these used 27 vCPU-minutes."]}}